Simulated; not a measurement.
{"material": "amorphous Zn₈₀Sn₂₀ oxide", "nominal_atomic_percent": {"O": 54.55, "Sn": 9.09, "Zn": 36.36}, "how_its_cells_were_made": "The learned potential PET-MAD-S 1.6 cooled 6 melts of about 99 atoms (starting temperature 3000 to 3600 K) at 70 to 220 K/ps, with its pressure corrected to DFT's, to 45% of their starting temperature, and then to 300 K in a few ps. VASP, in r²SCAN+rVV10 without spin, then relaxed each glass's atoms and volume at 0 K. Springs kept the hot anions from pairing. So fast a quench leaves more disorder than a real glass has, and the composition may really crystallise or unmix.", "cell": "Number 2 of 6. One cell's values scatter about the glass's.", "atoms_in_the_cell": {"O": 54, "Sn": 9, "Zn": 36}, "structure": {"method": "A learned potential's quench, last relaxed in r²SCAN+rVV10 by our DFT code.", "cubic_cell_side_angstrom": 10.714, "positions_angstrom": {"O": [[5.8, 7.66, 0.94], [2.0, 2.22, 1.79], [4.7, 5.67, 6.46], [2.74, 2.51, 4.34], [0.39, 10.09, 0.59], [2.51, 2.88, 7.01], [9.11, 4.9, 0.01], [5.3, 2.99, 5.86], [9.83, 9.44, 5.27], [3.83, 8.15, 6.04], [7.13, 1.61, 0.26], [2.11, 6.01, 7.58], [2.5, 5.22, 4.51], [10.46, 4.58, 7.77], [7.99, 2.71, 8.74], [8.18, 7.81, 10.05], [1.64, 10.71, 5.89], [10.33, 0.47, 3.2], [9.94, 6.05, 4.88], [4.69, 0.19, 6.32], [7.22, 8.17, 4.39], [7.47, 0.69, 4.03], [10.2, 7.84, 2.03], [0.82, 6.89, 10.32], [6.57, 8.31, 7.08], [7.63, 10.26, 9.26], [10.16, 0.06, 8.54], [5.1, 9.38, 9.37], [9.85, 7.76, 7.75], [7.79, 9.92, 1.57], [8.17, 3.32, 5.64], [10.41, 1.96, 10.67], [8.28, 2.59, 2.47], [5.36, 1.27, 8.62], [5.22, 10.32, 1.26], [0.78, 5.11, 1.92], [4.46, 2.36, 0.17], [5.54, 4.25, 8.46], [2.91, 10.09, 3.38], [7.87, 5.47, 7.5], [4.83, 7.53, 3.52], [2.64, 7.47, 1.68], [0.05, 3.36, 4.22], [3.41, 4.72, 1.98], [2.66, 0.92, 9.39], [6.27, 4.26, 0.6], [7.96, 6.09, 2.26], [7.4, 0.35, 6.56], [1.24, 7.84, 4.61], [6.6, 5.66, 4.92], [10.07, 1.56, 5.99], [5.24, 1.94, 2.97], [3.9, 6.07, 10.06], [1.69, 4.14, 10.09]], "Sn": [[6.45, 4.44, 6.54], [9.19, 2.01, 4.17], [6.65, 9.19, 0.0], [5.58, 7.37, 5.48], [2.29, 5.8, 0.47], [1.75, 3.8, 3.15], [6.09, 2.83, 9.72], [6.8, 0.96, 2.1], [6.06, 10.21, 7.78]], "Zn": [[10.59, 10.48, 6.72], [8.84, 4.48, 8.86], [10.3, 7.69, 5.85], [9.34, 9.15, 9.1], [9.6, 9.66, 2.12], [2.59, 2.51, 10.59], [4.33, 0.33, 10.28], [0.41, 1.12, 1.58], [1.08, 8.38, 0.9], [3.33, 9.86, 5.39], [7.89, 7.27, 8.05], [0.44, 6.52, 8.46], [6.64, 7.53, 2.64], [1.34, 1.93, 5.67], [9.85, 4.43, 5.94], [3.7, 1.5, 7.58], [7.98, 4.26, 1.59], [4.0, 5.74, 8.23], [5.58, 5.96, 0.19], [5.97, 1.34, 5.22], [4.85, 3.43, 1.77], [7.96, 9.77, 5.13], [3.61, 3.9, 5.6], [0.34, 6.64, 3.31], [8.76, 1.21, 9.88], [8.48, 1.88, 7.08], [8.23, 6.22, 4.17], [0.89, 0.44, 9.69], [4.04, 8.93, 2.23], [0.92, 9.8, 4.21], [1.58, 4.12, 8.08], [10.65, 3.83, 0.27], [3.43, 6.34, 3.22], [3.4, 1.19, 3.04], [2.4, 6.84, 5.86], [9.17, 6.75, 0.74]]}}, "density": {"method": "The volume that VASP's r²SCAN+rVV10 gave after the learned potential's quench.", "known_error": "It was 4% from the measured density (root mean square) in 45 oxide glasses and dense films.", "g_per_cm3": 5.79}, "thermal_conductivity": {"method": "Calculated by the harmonic theory of Allen and Feldman, in r²SCAN+rVV10 without spin, by our plane-wave PAW DFT code. That relaxed the cell's atoms again at its volume, to 0.003 eV/Å, and found its force constants by perturbation theory, at 500 eV and Γ. They were interpolated to 4×4×4 wavevectors, with the long-ranged forces of the Born charges. A mode's diffusivity sums its couplings to the others by the heat flux, and we gave that sum's delta function a Gaussian's standard deviation of 0.97 meV, which is four spacings of the lower half of the modes. The modes have Bose–Einstein statistics, and the structure is frozen at every temperature. Anharmonicity, the long free paths of sound waves, any electrons' heat and a film's interfaces are left out.", "known_error": "It usually reads low, and it failed its check on films. For about 55 bulk oxide glasses at room temperature, it gave a median 0.8 of the measured value, and 0.65 to 1.1 for eight in ten. About a quarter of those were measured as diffusivities, which we multiplied by our own heat capacities. For 19 oxide and nitride films the median was 0.8 too, but that range was 0.5 to 1.6, and it predicted the changes between one laboratory's films no better than assuming none. In–Zn and In–Ga–Zn oxides read 0.45 to 0.75, and no oxide of Hf or Zr could be checked. Other temperatures are nearly unchecked, and the cold values can be much lower still, as Si₃N₄'s was at 100 K.", "at_300_k_w_per_m_k": 0.78, "along_x_y_and_z_at_300_k_w_per_m_k": [0.761, 0.775, 0.804], "by_temperature_w_per_m_k": {"100 K": 0.456, "150 K": 0.59, "200 K": 0.679, "250 K": 0.739, "300 K": 0.78, "400 K": 0.829, "500 K": 0.855, "600 K": 0.87}}, "dielectric_response": {"method": "Perturbation theory in r²SCAN+rVV10 by our DFT code, on a shifted 2×2×2 mesh, with the ions' part from the harmonic modes at Γ. One soft mode can dominate that part in a cell.", "known_error": "These weren't themselves checked against measurements. In 356 oxide cells both constants were a median 2% above those of a method in VASP, whose static constant erred by about 25% against measured oxides. That one was 1.6 to 1.8 times too high for five of nine films with much La or Zr, and only 0.4 to 0.6 of the four highest measured constants, those of Nb₂O₅, SrTa₂O₆, LaLuO₃ and a bismuth borate.", "electronic_dielectric_constant": 4.19, "static_dielectric_constant": 12.9, "mean_born_charges_e": {"O": -2.06, "Sn": 3.93, "Zn": 2.1}}, "notes_on_the_results": {"remarks": ["2 of the 6 melts showed Bragg peaks at first, and ended amorphous only when cooled again, faster."]}, "run_times": ["r²SCAN+rVV10 relaxation, perturbation theory with a field and Allen–Feldman sums in our DFT code (99 atoms): 752 s on 16 vCPUs (AMD EPYC)."]}